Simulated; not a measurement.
{"subject": "Diffusion of one Hf adatom on bare tetragonal W₂N(001), of the β-Mo₂N type", "series": ["Adatoms on bare tetragonal W₂N(001), of the β-Mo₂N type, in which the adatom changes", "Hf adatoms on bare faces of compounds and semiconductors, in which the substrate changes"], "substrate": "The cell has W₆₄N₃₂ and one adatom, in 12.10 × 12.10 Å at 90°, and is 21.8 Å high. The slab was cut from the bulk crystal, with 4 atomic layers. The lowest 2 are held at the bulk's places. The best arrangements from annealing with the learned potential PET-MAD-S were at most 0.01 eV lower in DFT. Its lattice constants are r²SCAN+rVV10's. This ordered crystal is a model of the cubic phase, whose N atoms are disordered. So a structure in which the slab's atoms have moved far can count some of that gain as binding. The clean slab was relaxed in each semilocal method, also from one random shake, which found nothing lower by over 0.02 eV.", "method": {"rev-vdW-DF2": "Plane-wave PAW in the DFT code, with a cutoff of 510 eV (the middle of a smooth one), 3 × 3 k-points centred on Γ, Gaussian smearing of 0.15 eV extrapolated to zero, and a dipole correction. Sites and saddles were run without spin, unless a test of each found a lower magnetic state. Each site and saddle is converged to 0.03 eV/Å on DFT's own forces, and each saddle's DFT curvature along its path is negative or nearly zero, unless a doubt says otherwise. Forces had an SCF tolerance of 1e-6 eV an atom, which is looser than the default. Each energy had the default, and the program's search for lower electronic states. In a magnetic slab that search keeps the order of the slab's moments.", "r²SCAN+rVV10": "Converged in the same way in the same cell, with a cutoff of 510 eV. Its points began at rev-vdW-DF2's, and it had no search of its own for other sites or paths.", "RPBE": "Converged in the same way in the same cell, with a cutoff of 510 eV. Its points began at rev-vdW-DF2's, and it had no search of its own for other sites or paths.", "search": "The learned potential PET-MAD-S v1.6.0 and then PET-OMat-S v1.0.0, corrected to this case's 48 rev-vdW-DF2 points, proposed the structures. From 9 unlike places it found 9 sites and traced 5 paths between sites. Exchange with the surface's atoms isn't covered. Every energy here is DFT's, but which sites a saddle joins, and the stability of each point in other directions, rest on that corrected potential.", "left_out": "The energies have no zero-point or thermal part, and no spin–orbit coupling. The cell is neutral, and the surface has no defects but those named."}, "known_errors": ["Against 87 measured barriers on flat faces, mostly of metals, r²SCAN+rVV10's median error is 26% (0.08 eV), more often too high than too low, which misses our mark of 20%. Between cases that share an adatom or a substrate and differ by over 0.1 eV, it has the right order in 169 of 186 pairs, with a mean error of 47% of the mean difference. The measurements have errors too, and those of different laboratories sometimes differ severalfold. Only 9 of them aren't on metals (Ge(001), Si(001), TiO2(110), graphene), and there the median error is 31% (0.09 eV), or 26% in PBEsol.", "Against 26 measured adsorption energies of metal atoms, nearly all on metals, r²SCAN+rVV10's median error is 26% (0.53 eV; always guessing the measured median gives 15%), and it binds too strongly in 21. That misses our mark of 10%.", "A harder search from other starts, begun on another potential, was made for 19 random cases of this sort (4 slower ones, on the less symmetric faces above all, had not ended, and may do worse). It changed 1 of 18 barriers by over 0.03 eV (+0.12 eV), and 3 more had a value in only one of the searches. Rearranged structures are only met by chance, and it met one over 0.1 eV below the usual search's lowest in 4 of those cases. In one its lowest site was 0.1 eV (3%) lower.", "Thicker or wider slabs of this sort weren't tried with an adatom."], "meanings": "An adsorption energy is from the clean slab and the free atom, and is negative where the atom binds. A barrier for hopping is the highest saddle on the lowest route that was found from the adatom's lowest site to a copy of it, less that site's energy. A structure counts as rearranged, and not as a site, if an atom of the slab has left its place, or if the adatom lies over 2 Å below where it would touch the slab from above (by covalent radii).", "doubts": ["Some of these results are doubtful; see the notes after them."], "energies_eV": {"barrier for hopping, in the easiest direction": {"rev-vdW-DF2": 0.997, "r²SCAN+rVV10": 1.197, "RPBE": 1.008}, "adsorption energy": {"rev-vdW-DF2": -6.075, "r²SCAN+rVV10": -6.351, "RPBE": -5.283}, "adsorption energy in the rearranged structure": {"rev-vdW-DF2": -6.94}}, "agreement_between_methods": ["The barrier for hopping spans 0.200 eV among these 3 methods, or 19% of their mean size.", "The adsorption energy spans 1.068 eV among these 3 methods, or 18% of their mean size.", "They agree on the sign of each energy that more than one of them gives."], "routes_in_rev-vdW-DF2": {"barrier for hopping, in the easiest direction": "Routes of this height span the whole plane. On the corrected potential one of them has 2 moves, of 3.0 and 3.0 Å, and advances by (-3.0, 3.0) Å."}, "sites_and_saddles_in_rev-vdW-DF2": {"lowest site": {"nearest_neighbours_A": "1 N at 2.04, 2 W at 2.88, 1 W at 2.92, 1 W at 2.93", "height_over_the_clean_slab's_outermost_atom_A": 1.64, "most_displaced_atom_of_the_slab": "N, by 0.40 Å", "adatom's_Bader_charge_e": 0.87, "adatom's_Hirshfeld_moment_muB": 0.0, "change_in_the_work_function_eV": -0.46, "atoms_around_the_adatom_A": "Hf 0.00 0.00 0.00; N 0.00 0.00 -2.04; W 1.50 -1.51 -1.94; W -1.51 1.50 -1.94; W 1.61 1.61 -1.84; W -1.61 -1.61 -1.84; W 0.00 0.00 -4.04"}, "saddle of the hop": {"energy_over_the_lowest_site_eV": 0.997, "nearest_neighbours_A": "1 N at 2.53, 1 W at 2.56, 1 W at 2.66", "height_over_the_clean_slab's_outermost_atom_A": 1.77, "most_displaced_atom_of_the_slab": "N, by 0.13 Å", "adatom's_Bader_charge_e": 0.73, "adatom's_Hirshfeld_moment_muB": 0.0, "change_in_the_work_function_eV": -0.38, "adatom's_rough_share_of_the_motion_along_the_path": 0.95, "atoms_around_the_adatom_A": "Hf 0.00 0.00 0.00; N -0.18 1.74 -1.82; W 1.37 0.18 -2.15; W -1.75 0.10 -2.00; W 1.26 -2.75 -2.00; N 2.93 -1.34 -1.88; W -1.65 -2.80 -2.09; N -3.26 -1.35 -1.78; W -0.24 -1.35 -3.82; W 1.41 3.27 -2.01; W -1.67 3.21 -2.11"}, "other site 1": {"energy_over_the_lowest_site_eV": 0.169, "nearest_neighbours_A": "2 W at 2.74, 2 W at 2.78", "height_over_the_clean_slab's_outermost_atom_A": 1.52, "most_displaced_atom_of_the_slab": "N, by 0.10 Å", "adatom's_Bader_charge_e": 0.73, "adatom's_Hirshfeld_moment_muB": 0.0, "change_in_the_work_function_eV": -0.36, "atoms_around_the_adatom_A": "Hf 0.00 0.00 0.00; W -1.49 1.50 -1.74; W 1.50 -1.50 -1.74; W 1.50 1.50 -1.81; W -1.50 -1.50 -1.81; N -3.10 0.01 -1.58; N -0.01 3.10 -1.58; N 3.10 -0.01 -1.58; N 0.01 -3.10 -1.58; W 0.00 0.00 -3.52"}, "rearranged structure": {"energy_over_the_lowest_site_eV": -0.866, "nearest_neighbours_A": "1 N at 1.99, 1 W at 2.69, 1 W at 2.74, 1 W at 3.07, 1 W at 3.12", "height_over_the_clean_slab's_outermost_atom_A": 1.57, "most_displaced_atom_of_the_slab": "N, by 1.84 Å, with its neighbours 1 Hf at 1.99, 1 W at 1.99, 1 W at 2.02 Å", "adatom's_Bader_charge_e": 1.04, "adatom's_Hirshfeld_moment_muB": 0.0, "change_in_the_work_function_eV": -0.32, "atoms_around_the_adatom_A": "Hf 0.00 0.00 0.00; N -0.05 1.93 -0.45; W 1.52 -1.05 -1.96; W -1.69 -1.18 -1.80; W 1.46 2.06 -1.74; W -1.48 2.00 -1.88; W -0.03 0.50 -3.65"}}, "clean_surface": {"work_function_eV": {"rev-vdW-DF2": 4.22, "r²SCAN+rVV10": 3.87, "RPBE": 3.7}, "top_layer's_d_band_centre_from_the_Fermi_level_eV": {"rev-vdW-DF2": {"W": -0.22}}, "largest_Hirshfeld_moment_of_an_atom_muB": {"rev-vdW-DF2": 0.0, "r²SCAN+rVV10": 0.42, "RPBE": 0.0}}, "free_atom": {"moment_muB": {"rev-vdW-DF2": 2.0, "r²SCAN+rVV10": 2.0, "RPBE": 2.0}}, "notes_on_the_results": {"doubts": ["The search met a structure in which the atom has gone beneath the surface, or displaced or reacted with its atoms, and which is 0.87 eV lower in rev-vdW-DF2. So any barriers are those of a metastable adatom, and the barrier to that structure, which wasn't calculated, may be lower.", "In rev-vdW-DF2 a path between sites that is lower than the hop leads down into a rearranged structure, on the corrected potential. It wasn't counted as a hop, so the atom may well sink or react before it hops, and no rates are given.", "The clean slab is magnetic in r²SCAN+rVV10 (up to 0.42 μB on an atom), but not in rev-vdW-DF2 and RPBE. That magnetism may be an error of the functional, which its values then carry."]}, "run_times": ["r²SCAN+rVV10 relaxation of a clean slab (96 atoms): 4,241 s on 16 vCPUs (AMD EPYC).", "rev-vdW-DF2 relaxation of a clean slab, 2 runs (96 atoms): 83 to 609 s each on 16 vCPUs (AMD EPYC).", "search for sites and paths on the learned potential PET-MAD-S v1.6.0 (97 atoms): 5,821 s on 8 vCPUs (AMD EPYC).", "rev-vdW-DF2 single points that steer the search in the DFT code, 16 runs (97 atoms): 100 to 979 s each on 16 vCPUs (AMD EPYC, Intel Xeon).", "search for sites and paths on the learned potential PET-OMat-S v1.0.0, corrected to the DFT points so far (97 atoms): 725 s on 16 vCPUs (Intel Xeon).", "search for sites and paths on the learned potential PET-OMat-S v1.0.0, corrected to the DFT points so far, 2 runs (97 atoms): 604 to 2,628 s each on 8 vCPUs (AMD EPYC, Intel Xeon).", "rev-vdW-DF2 points that settle a minimum, and its search for lower states, in the DFT code, 3 runs (97 atoms): 640 to 1,158 s each on 16 vCPUs (AMD EPYC, Intel Xeon).", "rev-vdW-DF2 points that settle a saddle, and its search for lower states, in the DFT code (97 atoms): 649 s on 16 vCPUs (AMD EPYC).", "rev-vdW-DF2 single point of a clean slab, with the search for lower states, in the DFT code (96 atoms): 494 s on 16 vCPUs (AMD EPYC).", "rev-vdW-DF2 states of a free atom in the DFT code (1 atoms): 42 s on 8 vCPUs (AMD EPYC).", "rev-vdW-DF2 single points for the adatom's vibrations in the DFT code, 2 runs (97 atoms): 561 to 625 s each on 16 vCPUs (AMD EPYC 9755).", "r²SCAN+rVV10 single point of a clean slab, with the search for lower states, in the DFT code (96 atoms): 2,862 s on 16 vCPUs (AMD EPYC).", "r²SCAN+rVV10 states of a free atom in the DFT code (1 atoms): 101 s on 8 vCPUs (AMD EPYC).", "r²SCAN+rVV10 points that settle a minimum, and its search for lower states, in the DFT code, 2 runs (97 atoms): 1,925 to 2,467 s each on 32 vCPUs (AMD EPYC).", "r²SCAN+rVV10 points that settle a saddle, and its search for lower states, in the DFT code (97 atoms): 3,391 s on 32 vCPUs (AMD EPYC).", "RPBE relaxation of a clean slab, 2 runs (96 atoms): 103 to 472 s each on 16 vCPUs (AMD EPYC).", "RPBE single point of a clean slab, with the search for lower states, in the DFT code (96 atoms): 574 s on 16 vCPUs (AMD EPYC).", "RPBE states of a free atom in the DFT code (1 atoms): 24 s on 8 vCPUs (AMD EPYC).", "RPBE points that settle a minimum, and its search for lower states, in the DFT code, 2 runs (97 atoms): 916 to 1,686 s each on 16 vCPUs (AMD EPYC, Intel Xeon).", "RPBE points that settle a saddle, and its search for lower states, in the DFT code (97 atoms): 1,053 s on 16 vCPUs (Intel Xeon)."]}